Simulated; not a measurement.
{"formula": "Y2Ni4GeSb3", "space_group": "P-4m2", "property": "electric field gradients and quadrupole couplings", "method": {"name": "r²SCAN", "program": "our DFT code", "known_error": "In our tests on 74 crystals, 83 quadrupole couplings of various elements lay typically 10% from the measured ones, and within 25% four times in five, though small ones can be far off."}, "notes": ["The gradients are for atoms at rest. Vzz is the tensor's principal value of largest size. A coupling is the size of eQVzz/h, for the isotope's tabulated quadrupole moment Q (Stone, IAEA, INDC(NDS)-0833, 2021). A site's number counts its element's sites in the structure's order.", "Spin–orbit coupling is left out, which can move the gradients at and beside Sb. In our tests it moved some heavy elements' by next to nothing, and Bi's in Bi₂Se₃ by over half."], "caution": "Some of these results are doubtful; see the notes after them.", "structure": {"cell": {"a": 4.279, "c": 9.962}, "sites": [["Y", "2g", 0, 0.5, 0.2501], ["Ni", "1a", 0, 0, 0], ["Ni", "1b", 0.5, 0.5, 0], ["Ni", "2g", 0, 0.5, 0.6205], ["Ge", "1c", 0.5, 0.5, 0.5], ["Sb", "1d", 0, 0, 0.5], ["Sb", "2g", 0, 0.5, 0.8674]], "relaxed_in": "r²SCAN", "starting_structure": "a guess, made by putting other elements into a known structure and scaling its cell"}, "values": {"sites": {"Y": {"Vzz_1e21_V_per_m2": 1.09, "asymmetry": 0.61}, "Ni1": {"Vzz_1e21_V_per_m2": -0.01}, "Ni2": {"Vzz_1e21_V_per_m2": -0.2, "asymmetry": 0.0, "isotope": "61Ni", "quadrupole_coupling_size_MHz": 0.779, "highest_NQR_line_MHz": 0.39}, "Ni3": {"Vzz_1e21_V_per_m2": -0.46, "asymmetry": 0.14, "isotope": "61Ni", "quadrupole_coupling_size_MHz": 1.8, "highest_NQR_line_MHz": 0.903}, "Ge": {"Vzz_1e21_V_per_m2": -9.32, "asymmetry": 0.0, "isotope": "73Ge", "quadrupole_coupling_size_MHz": 44.2, "highest_NQR_line_MHz": 7.36}, "Sb1": {"Vzz_1e21_V_per_m2": -14.2, "asymmetry": 0.0, "Vzz_axis": "along c", "isotope": "121Sb", "quadrupole_coupling_size_MHz": 187, "highest_NQR_line_MHz": 56.1}, "Sb2": {"Vzz_1e21_V_per_m2": 0.44, "asymmetry": 0.09, "Vzz_axis": "at right angles to c", "isotope": "121Sb", "quadrupole_coupling_size_MHz": 5.83, "highest_NQR_line_MHz": 1.74}}}, "ground_state": {"method": "r²SCAN", "program": "our DFT code", "energy_above_hull_meV_per_atom": 63, "magnetic_order": "none"}, "notes_on_the_results": {"notes": ["At Sb2, a coarser mesh of k-points changes the gradient by 7%.", "By Löwdin's projections, Sb1's p orbital along the axis of Vzz holds 1.32 electrons, and the two across it 1.11 each on average; Sb2's p orbital along the axis of Vzz holds 1.29 electrons, and the two across it 1.27 each on average. These counts move charge from anions to cations, so they compare only between sites with like neighbours, and to about 0.03 electron. In our tests such counts followed large changes of a gradient, but not always those of about 10%.", "The gradient at Ni1, Ni2 and Ni3 is less sure than the known error says. In our repeats of gradients over 0.3 × 10²¹ V/m² that passed our other checks, our DFT code's and VASP's sizes differed by over a quarter at 17 of 48 sites of Ni and 12 of 44 of Ir, against 4% of all others.", "At Y, Ni1, Ni2, Ni3 and Ge, a coarser mesh of k-points may change the gradient by up to a quarter, or by 0.04 × 10²¹ V/m² where it is small.", "At Ni1 the asymmetry comes out as 0.00, and 61Ni's coupling and highest NQR line as 0.05 and 0.025 MHz. Only Vzz is given as a value, and it shows only that the gradient is near zero, since in a metal so small a one may be mostly the k-mesh's noise."]}, "run_times": {"this_property": ["Our DFT code, r²SCAN single point with electric field gradients (10 atoms, 2,250 k-points): 47 s on 16 vCPUs (AMD EPYC).", "Our DFT code, r²SCAN single point with electric field gradients (10 atoms, 1,024 k-points): 78 s on 4 vCPUs (AMD EPYC).", "Our DFT code, r²SCAN single point (10 atoms, 486 k-points): 60 s on 4 vCPUs (AMD EPYC).", "Together these used 22 vCPU-minutes."]}}